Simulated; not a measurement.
{"formula": "FeCo3", "space_group": "P4/mmm", "property": "surface energy and work function", "of": {"face": "(1 0 0)", "terminations": ["FeCo, with 2 Co at 1.24 Å beneath it as cut", "2 Co, with FeCo at 1.24 Å beneath it as cut"]}, "method": {"name": "r²SCAN on a slab", "program": "dft", "known_error": "In our r²SCAN tests on four faces of Fe and Ni, work functions were 0.25 to 1.0 eV too low, and Fe's mean surface energy matched measurement; other magnets' are untested."}, "notes": ["The slab was started in the crystal's magnetic order, and no other was tried at the face.", "The surface stress is rough: in our test on one face of a metal, it went from 0.8 to 1.9 N/m with the mesh and the thickness.", "The moments are sizes, for each element's outermost atoms, however deep those lie. Each is within a sphere whose radius is about 0.4 of its atom's shortest bond, so a change in that bond at the face changes the value by that alone.", "The cut breaks 39.0 Co–Co (2.46 to 2.47 Å), 22.3 Fe–Co (2.58 Å) and 5.6 Fe–Fe (2.47 Å) bonds per nm², for the two new faces together.", "The slab's two sides differ, so its energy and stress are their means, and any pair of numbers is in the order of the terminations.", "The slab is bare and stoichiometric. A learned potential (PET-OMat) chose its cut and starting positions, from which r²SCAN relaxed it, with its middle held. A reconstruction may have been missed, and no other thickness was tried.", "The remaining notes are on the crystal's structure and ground state.", "r²SCAN puts the magnetic metals Cr, Fe and Co too low in energy beside many of their compounds, so one that has been made can seem unstable, most of all where that element is among its competing phases.", "r²SCAN can give a metal moments that are too large, or that the real one lacks, and can choose the wrong order."], "caution": "The crystal's structure or ground state is in some doubt; see the notes after the results.", "structure": {"cell": {"a": 2.473, "c": 7.252}, "sites": [["Fe", "1a", 0, 0, 0], ["Co", "1b", 0, 0, 0.5], ["Co", "2h", 0.5, 0.5, 0.261]], "relaxed_in": "r²SCAN", "starting_structure": "a calculated one from the Materials Project", "slab": {"atoms": 20, "thickness_A": 12.4, "surface_cell": {"a": 2.47, "b": 7.25, "gamma": 90.0}}}, "values": {"mean_surface_energy_J_per_m2": 2.66, "work_function_eV": [4.18, 4.51], "mean_tensile_surface_stress_averaged_over_directions_N_per_m": 0.7, "outer_atoms_move_out_from_slab_middle_A": [{"Fe": -0.14, "Co": -0.16}, {"Co": -0.18}], "moment_within_spheres_of_topmost_atoms_μB": [{"Fe": 3.05, "Co": 2.06}, {"Fe": 2.88, "Co": 2.03}], "their_moment_within_spheres_in_the_crystal_μB": [{"Fe": 2.9, "Co": 1.91}, {"Fe": 2.9, "Co": 1.94}]}, "ground_state": {"method": "r²SCAN", "program": "dft", "energy_above_hull_meV_per_atom": 110, "magnetic_order": "ferromagnetic"}, "notes_on_the_results": {"notes": ["Another cut of this face gives 2.71 J/m².", "The remaining notes are on the crystal's structure and ground state.", "Another structure of this formula, one from the Materials Project in space group Pm-3m, lies 14 meV per atom below the crystal."]}, "run_times": {"this_property": ["The learned potential PET-OMat, first guess at the structure, which DFT may not use (4 atoms): 11 s on 4 vCPUs (Intel Xeon).", "The learned potential PET-OMat, screening and relaxations of candidate slabs, 3 runs (at most 96 atoms): from 16 s (1 face) to 1.7 min (14 faces) on 16 vCPUs (AMD EPYC), summing to 2.5 min.", "r²SCAN relaxation in a fixed cell, 5 runs (spin-polarised, cell with vacuum): from 19 s (8 atoms, 225 k-points, 6 steps) to 1.8 min (40 atoms, 45 k-points, 5 steps) on 16 vCPUs (AMD EPYC), summing to 5.0 min.", "r²SCAN single point, 4 runs (spin-polarised): from 34 s (8 atoms, 2,376 k-points) to 1.9 min (40 atoms, 88 k-points, cell with vacuum) on 16 vCPUs (AMD EPYC), summing to 5.7 min.", "r²SCAN single point, 5 runs (spin-polarised): from 32 s (4 atoms, 4,356 k-points) to 98 s (4 atoms, 4,928 k-points) on 4 vCPUs (AMD EPYC), summing to 5.2 min.", "Together these used 3.9 vCPU-hours.", "These runs were for 5 cuts of its faces together."]}}